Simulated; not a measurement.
{"formula": "Sc5Au2Ga2", "space_group": "Cmce", "property": "plasma frequency and Fermi velocity", "method": {"name": "r²SCAN", "program": "The DFT code and BoltzTraP2 26.3.1", "known_error": "In our tests on 28 metals, its plasma frequencies missed the measured ones by 13% in the median and were mostly too high, most of all in the magnets Fe and FeSn, at 1.7 and 2.6 times the measured."}, "notes": ["BoltzTraP2 interpolated the bands from 688 irreducible k-points. The sums over the Fermi surface are at 300 K, without spin–orbit coupling. The plasma frequency is Drude's, unscreened. All electrons are taken to have one mean free path λ, which isn't calculated. Correlations that make electrons heavier are left out."], "values": {"plasma_frequency_eV": 2.16, "rms_fermi_velocity_1e5_m_per_s": 2.37, "resistivity_times_mean_free_path_1e-16_ohm_m2": 29.2, "lowest_plasma_frequency_eV": 1.8, "highest_plasma_frequency_eV": 2.53, "resistivity_times_mean_free_path_along_best_axis_1e-16_ohm_m2": 24.1, "resistivity_times_mean_free_path_along_worst_axis_1e-16_ohm_m2": 35.2}, "structure": {"cell": {"a": 14.732, "b": 7.083, "c": 7.083}, "sites": [["Sc", "4a", 0, 0, 0], ["Sc", "16g", 0.1359, 0.1803, 0.3271], ["Au", "8d", 0.2105, 0, 0], ["Ga", "8f", 0, 0.1238, 0.624]], "relaxed_in": "r²SCAN", "starting_structure": "a calculated one from the Alexandria database"}, "ground_state": {"method": "r²SCAN", "program": "dft", "energy_above_hull_meV_per_atom": 30, "magnetic_order": "none"}, "notes_on_the_results": {"notes": ["The plasma frequency is 2.53 eV along c, 2.08 along b and 1.80 along a, with a root mean square of 2.16. On their own k-mesh, these sums have 0.65 states per eV and atom at the Fermi level.", "The resistivity times λ is 24.1 × 10⁻¹⁶ Ω m² along c, 30.5 along b and 35.2 along a, with a harmonic mean of 29.2."]}, "run_times": {"this_property": ["r²SCAN single point with band energies, 7 runs (18 atoms, 144 k-points): from 28 s (bands at 42 k-points) to 78 s (bands at 688 k-points) on 16 vCPUs (Intel Xeon), summing to 5.6 min.", "BoltzTraP2, band interpolation and Boltzmann transport, 4 runs (18 atoms, 10 bands): from 3 s (42 irreducible k-points) to 5 s (688 irreducible k-points) on 4 vCPUs, summing to 14 s.", "Together these used 90 vCPU-minutes."]}}